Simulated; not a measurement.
{"formula": "BaCaAl4O8", "space_group": "Imm2", "property": "Raman spectrum", "method": {"name": "harmonic modes at Γ, from force constants, Born charges and Raman tensors by perturbation theory in r²SCAN, with Placzek's formula for a powder's areas at 532 nm and 300 K, off resonance", "program": "The DFT code, with our own scripts for the modes, their symmetries and their areas", "known_error": "In our tests on 40 insulators, half of 110 measured Raman lines were met within 1.4%, and nine in ten within 7%; the line of largest area was the one that is measured strongest in 8 of 10 crystals (whose spectra we took from memory), and no efficiency was set against a measured one."}, "notes": ["Strongest means of largest area. Widths aren't calculated, and a narrow line may stand taller.", "Only a few kinds of bond are examined in naming a mode's motion, so it may also stretch others.", "The remaining notes are on the crystal's structure and ground state.", "The gap in r²SCAN is typically 20 to 30% too narrow, by our tests."], "caution": "Some of these results are doubtful; see the notes after them.", "structure": {"cell": {"a": 8.147, "b": 9.03, "c": 5}, "sites": [["Ba", "2a", 0, 0, 0], ["Ca", "2b", 0, 0.5, 0.4321], ["Al", "8e", 0.2047, 0.333, 0.9572], ["O", "4c", 0.2046, 0, 0.5592], ["O", "4d", 0, 0.3304, 0.0639], ["O", "8e", 0.2077, 0.3253, 0.6048]], "relaxed_in": "r²SCAN", "starting_structure": "a calculated one, made by putting other elements into a structure from the Materials Project or the Crystallography Open Database and relaxing it with the learned potential PET-OMat"}, "values": {"lines_allowed_by_symmetry": 39, "strongest_line_cm-1": 464, "strongest_line_percent_of_area": 20, "strongest_line_efficiency_1e-9_per_cm_per_sr": 11, "total_efficiency_1e-9_per_cm_per_sr": 56, "lines": [{"frequency_cm-1": 85, "symmetry": "A1", "area_percent_of_strongest": 1, "kinetic_energy_and_motion": "Ba 66%, O 16%"}, {"frequency_cm-1": 106, "symmetry": "B2", "area_percent_of_strongest": 2, "kinetic_energy_and_motion": "Ba 62%, O 16%"}, {"frequency_cm-1": 113, "symmetry": "B1", "area_percent_of_strongest": 3, "kinetic_energy_and_motion": "Ba 62%, O 24%"}, {"frequency_cm-1": 155, "symmetry": "B1", "area_percent_of_strongest": 22, "kinetic_energy_and_motion": "Ca 60%, O 34%"}, {"frequency_cm-1": 167, "symmetry": "A1", "area_percent_of_strongest": 20, "kinetic_energy_and_motion": "O 64%, Ca 30%"}, {"frequency_cm-1": 191, "symmetry": "B2", "area_percent_of_strongest": 9, "kinetic_energy_and_motion": "O 52%, Ca 29%, Al 15%"}, {"frequency_cm-1": 208, "symmetry": "B2", "area_percent_of_strongest": 2, "kinetic_energy_and_motion": "O 73%, Ca 27%"}, {"frequency_cm-1": 218, "symmetry": "A2", "area_percent_of_strongest": 7, "kinetic_energy_and_motion": "Al 55%, O 45%"}, {"frequency_cm-1": 229, "symmetry": "A1", "area_percent_of_strongest": 14, "kinetic_energy_and_motion": "O 71%, Ca 23%"}, {"frequency_cm-1": 231, "symmetry": "B1", "area_percent_of_strongest": 5, "kinetic_energy_and_motion": "O 70%, Ca 19%"}, {"frequency_cm-1": 256, "symmetry": "A2", "area_percent_of_strongest": 14, "kinetic_energy_and_motion": "O 69%, Al 31%"}, {"frequency_cm-1": 264, "symmetry": "B2", "area_percent_of_strongest": 6, "kinetic_energy_and_motion": "O 59%, Al 21%, Ca 20%"}, {"frequency_cm-1": 276, "symmetry": "A2", "area_percent_of_strongest": 5, "kinetic_energy_and_motion": "O 54%, Al 46%"}, {"frequency_cm-1": 281, "symmetry": "A1", "area_percent_of_strongest": 7, "kinetic_energy_and_motion": "O 63%, Ca 31%"}, {"frequency_cm-1": 312, "symmetry": "B1", "area_percent_of_strongest": "<1", "kinetic_energy_and_motion": "O 60%, Al 32%"}, {"frequency_cm-1": 327, "symmetry": "A2", "area_percent_of_strongest": 30, "kinetic_energy_and_motion": "Al 62%, O 38%"}, {"frequency_cm-1": 358, "symmetry": "A1", "area_percent_of_strongest": 13, "kinetic_energy_and_motion": "O 85%"}, {"frequency_cm-1": 361, "symmetry": "B2", "area_percent_of_strongest": 4, "kinetic_energy_and_motion": "O 72%, Al 28%"}, {"frequency_cm-1": 375, "symmetry": "B1", "area_percent_of_strongest": 23, "kinetic_energy_and_motion": "O 77%, Al 19%"}, {"frequency_cm-1": 378, "symmetry": "A1", "area_percent_of_strongest": 31, "kinetic_energy_and_motion": "O 77%, Al 23%"}, {"frequency_cm-1": 445, "symmetry": "B1", "area_percent_of_strongest": 5, "kinetic_energy_and_motion": "O 53%, Al 47%"}, {"frequency_cm-1": 456, "symmetry": "B2", "area_percent_of_strongest": 20, "kinetic_energy_and_motion": "O 65%, Al 33%"}, {"frequency_cm-1": 464, "symmetry": "A1", "area_percent_of_strongest": 100, "kinetic_energy_and_motion": "O 74%, Al 26%"}, {"frequency_cm-1": 490, "symmetry": "A1", "area_percent_of_strongest": 88, "kinetic_energy_and_motion": "O 78%, Al 22%"}, {"frequency_cm-1": 539, "symmetry": "A2", "area_percent_of_strongest": 8, "kinetic_energy_and_motion": "O 72%, Al 28%; stretches Al–O"}, {"frequency_cm-1": 580, "symmetry": "B2", "area_percent_of_strongest": 3, "kinetic_energy_and_motion": "Al 61%, O 38%"}, {"frequency_cm-1": 617, "symmetry": "A1", "area_percent_of_strongest": 8, "kinetic_energy_and_motion": "Al 68%, O 31%; stretches Al–O"}, {"frequency_cm-1": 627, "symmetry": "B1", "area_percent_of_strongest": 6, "kinetic_energy_and_motion": "O 57%, Al 43%; stretches Al–O"}, {"frequency_cm-1": 664, "symmetry": "B2", "area_percent_of_strongest": "<1", "kinetic_energy_and_motion": "Al 57%, O 43%; stretches Al–O"}, {"frequency_cm-1": 676, "symmetry": "A1", "area_percent_of_strongest": 2, "kinetic_energy_and_motion": "Al 61%, O 38%; stretches Al–O"}, {"frequency_cm-1": 677, "symmetry": "B1", "area_percent_of_strongest": 1, "kinetic_energy_and_motion": "Al 55%, O 44%; stretches Al–O"}, {"frequency_cm-1": 782, "symmetry": "A2", "area_percent_of_strongest": 6, "kinetic_energy_and_motion": "O 72%, Al 28%; stretches Al–O"}, {"frequency_cm-1": 786, "symmetry": "B2", "area_percent_of_strongest": 4, "kinetic_energy_and_motion": "O 77%, Al 23%; stretches Al–O"}, {"frequency_cm-1": 793, "symmetry": "A1", "area_percent_of_strongest": 11, "kinetic_energy_and_motion": "O 72%, Al 28%; stretches Al–O"}, {"frequency_cm-1": 797, "symmetry": "B1", "area_percent_of_strongest": 2, "kinetic_energy_and_motion": "O 70%, Al 30%; stretches Al–O"}, {"frequency_cm-1": 802, "symmetry": "B2", "area_percent_of_strongest": 2, "kinetic_energy_and_motion": "O 75%, Al 25%; stretches Al–O"}, {"frequency_cm-1": 814, "symmetry": "A2", "area_percent_of_strongest": 8, "kinetic_energy_and_motion": "O 69%, Al 31%; stretches Al–O"}, {"frequency_cm-1": 885, "symmetry": "B1", "area_percent_of_strongest": 2, "kinetic_energy_and_motion": "O 81%, Al 19%; stretches Al–O"}, {"frequency_cm-1": 898, "symmetry": "A2", "area_percent_of_strongest": "<1", "kinetic_energy_and_motion": "O 81%, Al 19%; stretches Al–O"}], "optical_modes_by_where_symmetry_allows_them": {"Raman": "8A2", "Raman and infrared": "11A1 + 10B1 + 10B2"}, "mean_electronic_permittivity": 2.91}, "ground_state": {"method": "r²SCAN", "program": "dft", "energy_above_hull_meV_per_atom": 0, "magnetic_order": "none"}, "notes_on_the_results": {"notes": ["The line at 490 cm⁻¹ is 88% as strong as the strongest, so a small error could make them change places.", "In the vibration at 464 cm⁻¹, with the largest move of an atom taken as 0.1 Å, the first-order changes of length include +0.01 to +0.05 Å for Al–O (1.75 to 1.76 Å long), −0.04 to −0.03 Å for Ca–O (2.39 to 2.47 Å long, and changing most at 2.39) and −0.10 to +0.03 Å for Ba–O (2.76 to 3.26 Å long, and changing most at 2.76).", "For the three strongest lines, the sites with at least 15% of the kinetic energy are: O1 (35%), O2 (28%) and Al (26%) in the A1 line at 464 cm⁻¹; O3 (53%), O2 (24%) and Al (22%) in the A1 line at 490 cm⁻¹; O2 (40%), O3 (23%) and Al (23%) in the A1 line at 378 cm⁻¹. An element's sites are numbered in the structure's order.", "Polar modes are given at their transverse frequencies, with only the Raman area that is scattered within about 15 cm⁻¹ of those. Their longitudinal and oblique waves scatter at other frequencies, up to 953 cm⁻¹, and are left out of the lines, the total and the shares.", "A separate calculation of its harmonic spectrum, by frozen waves, found no imaginary mode at its own wavevectors."]}, "run_times": {"this_property": ["r²SCAN DFPT Γ-point phonons, permittivity and Born charges with their ground state (14 atoms, 45 k-points, further k-points of its own for the field's response): 22 s on 16 vCPUs (AMD EPYC).", "r²SCAN DFPT Raman tensors and χ⁽²⁾ with their ground state (14 atoms, 3×3×3 k-mesh, 5×5×5 k-mesh for the density and further k-points of its own for the field's response): 23 s on 16 vCPUs (AMD EPYC).", "Together these used 12 vCPU-minutes."]}}